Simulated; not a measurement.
{"formula": "NaBa4Bi3O12", "space_group": "Im-3m", "property": "effective masses", "method": {"name": "r²SCAN without spin–orbit coupling or phonons, as the bare bands' conductivity masses, averaged over each edge's carriers at 300 K", "program": "The DFT code and BoltzTraP2 26.3.1"}, "notes": ["The distance to the next band is the least at one k-point, among the states within 0.1 eV of the edge.", "Spin–orbit coupling on its heavy atoms can change the masses markedly.", "The calculated cell is nearly 4 copies of a smaller one. That folds the bands, so the next band can be the same one, brought from another wavevector.", "The remaining notes are on the crystal's structure and ground state.", "The gap in r²SCAN is typically 20 to 30% too narrow, by our tests."], "caution": "Some of these results are doubtful; see the notes after them.", "values": {"electron_mass_mₑ": 0.34, "electron_density_of_states_mass_mₑ": 0.33, "effective_density_of_conduction_states_at_300_K_per_cm3": 4.7e+18, "distance_to_the_next_conduction_band_eV": 3.45, "hole_mass_mₑ": 2.5, "hole_density_of_states_mass_mₑ": 7.0, "effective_density_of_valence_states_at_300_K_per_cm3": 4.6e+20, "distance_to_the_next_valence_band_eV": 0.0}, "structure": {"cell": {"a": 8.559}, "sites": [["Na", "2a", 0, 0, 0], ["Ba", "8c", 0.25, 0.25, 0.25], ["Bi", "6b", 0, 0.5, 0.5], ["O", "12d", 0.25, 0, 0.5], ["O", "12e", 0.2663, 0, 0]], "relaxed_in": "r²SCAN", "starting_structure": "a calculated one from the Materials Project"}, "ground_state": {"method": "r²SCAN", "program": "dft", "energy_above_hull_meV_per_atom": 0, "magnetic_order": "none"}, "notes_on_the_results": {"notes": ["Three bands meet at the valence top.", "The gap of these bands, 1.12 eV, is well under HSE06's with spin–orbit coupling, 2.13, so their edges may be other states than the real ones, or have other shapes."], "on_the_method": {"known_error": "These bands' gap is far from HSE06's, which our tests don't cover, and a light band's mass can then be off by a factor of two or more."}}, "run_times": {"this_property": ["r²SCAN single point with band energies, 2 runs (20 atoms, 3×3×3 k-mesh): 9 s (bands at 11 k-points) and 18 s (bands at 16 k-points) on 4 vCPUs (AMD EPYC).", "r²SCAN single point with band energies, 4 runs (20 atoms, 3×3×3 k-mesh): from 10 s (bands at 88 k-points) to 24 s (bands at 320 k-points) on 16 vCPUs (AMD EPYC), summing to 71 s.", "BoltzTraP2, band interpolation and Boltzmann transport (20 atoms, 7 bands, 267 irreducible k-points): 8 s on 4 vCPUs (AMD EPYC).", "Together these used 21 vCPU-minutes."]}}